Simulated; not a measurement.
{"formula": "NaTl2SnCl5", "space_group": "Cmc2_1", "property": "orbital make-up of the electronic states", "method": {"name": "r²SCAN+rVV10, with Löwdin's projections of the states", "program": "our DFT code", "known_error": "In our tests on 61 crystals, our DFT code and VASP agreed within 0.05 eV on a centre and 1 point on a share nine times in ten, but another choice of orbitals often changes a share by 10 to 60% of itself, and typically moves a centre by 0.1 eV, or by 0.3 for an early metal's d and 0.7 for a metal's p."}, "notes": ["Our DFT code projects the states on free atoms' orbitals, made orthogonal by Löwdin's method, and our own script averages over energy, so counts and shares are approximate.", "A shell's centre is the mean energy of the middle 80% of its filled states, over all its element's atoms, and its marks are the means around their 10% and 90% points. Its count includes its share of the bonds, so a formally empty shell has one too.", "Energies are from the valence-band top, and states are counted down to −17 eV. A shell may have gaps between its marks, so its centre is a mean and needn't be a level. Weight in a distant band can pull a mark far out, and the centre too.", "The shares of the highest filled and the lowest empty state are means over any states that are degenerate with them. Those within 0.3 eV can differ, since a flatter band nearby can outweigh that state.", "The rest of the states lies in shells that aren't named, such as most elements' outer s, or in no orbital, as between the atoms. Most metals' empty p shells aren't projected on, so their neighbours' counts and shares take in part of that weight.", "These states are calculated without spin–orbit coupling, which would split Sn 5p and Tl 6p.", "The remaining notes are on the crystal's structure and ground state.", "Without spin–orbit coupling, the gap in r²SCAN+rVV10 of a halide of Tl or Pb is typically about 10% too narrow."], "values": {"filled_shells": {"Tl 6s": {"electrons_per_atom": 2.0, "centre_eV": -3.5, "lower_mark_eV": -4.9, "upper_mark_eV": -0.8}, "Tl 6p": {"electrons_per_atom": 0.7, "centre_eV": null, "lower_mark_eV": null, "upper_mark_eV": -1.5}, "Sn 5s": {"electrons_per_atom": 1.9, "centre_eV": -4.64, "lower_mark_eV": -7.7, "upper_mark_eV": -0.2}, "Sn 5p": {"electrons_per_atom": 1.3, "centre_eV": null, "lower_mark_eV": null, "upper_mark_eV": -2.0}, "Cl 3p": {"electrons_per_atom": 5.5, "centre_eV": -2.37, "lower_mark_eV": -4.1, "upper_mark_eV": -1.0}}, "shares_within_0.3_eV_of_the_valence_band_top_percent": {"Cl 3p": 63, "Sn 5s": 30, "Sn 5p": 3, "Tl 6s": 1, "Tl 6p": 1, "the rest": 2}, "shares_within_0.3_eV_of_the_conduction_band_bottom_percent": {"Sn 5p": 58, "Cl 3p": 19, "Tl 6p": 13, "the rest": 10}, "shares_of_the_highest_filled_state_percent": {"Cl 3p": 65, "Sn 5s": 29, "Sn 5p": 4, "the rest": 1}, "shares_of_the_lowest_empty_state_percent": {"Sn 5p": 60, "Cl 3p": 19, "Tl 6p": 11, "the rest": 10}}, "structure": {"cell": {"a": 4.422, "b": 18.358, "c": 12.722}, "sites": [["Na", "4a", 0, 0.2195, 0], ["Tl", "4a", 0, 0.1152, 0.3417], ["Tl", "4a", 0, 0.1459, 0.7184], ["Sn", "4a", 0, 0.4663, 0.5628], ["Cl", "4a", 0, 0.0759, 0.9516], ["Cl", "4a", 0, 0.2771, 0.3569], ["Cl", "4a", 0, 0.3321, 0.6399], ["Cl", "4a", 0, 0.3641, 0.0203], ["Cl", "4a", 0, 0.4894, 0.2618]], "relaxed_in": "r²SCAN+rVV10", "starting_structure": "a calculated one from the Alexandria database"}, "ground_state": {"method": "r²SCAN+rVV10", "program": "our DFT code", "energy_above_hull_meV_per_atom": 76, "magnetic_order": "none"}, "notes_on_the_results": {"notes": ["Part of Tl 6p lies far down, among the s bands, which pull its lower mark down to −14.6 eV, and can pull its centre too, which comes out at −4.78 eV, so neither is given as a value.", "Part of Sn 5p lies far down, among the s bands, which pull its lower mark down to −14.9 eV, and can pull its centre too, which comes out at −4.89 eV, so neither is given as a value."]}, "run_times": {"this_property": ["Our DFT code, r²SCAN+rVV10 single point with density of states (18 atoms, 108 k-points, 845-point k-mesh for the density of states): 58 s on 16 vCPUs (AMD EPYC)."]}}